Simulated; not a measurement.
{"material": "amorphous Zr₀.₈Ga₀.₂O₁.₉ on monolayer MoS₂", "family": "amorphous insulators on monolayer channels", "design": {"channel": "MoS2", "host": "Zr", "guest": "Ga", "share": 0.2, "nitrogen": 0}, "what": "one periodic stack of amorphous Zr₀.₈Ga₀.₂O₁.₉ and monolayer MoS₂, with two interfaces", "formula": "Ga8Mo12Zr32H8O80S24", "method": "A stack is periodic, with one perfect trigonal prismatic sheet of 12 formula units between the two faces of a film of the insulator. The film was melted and quenched alone by the learned potential PET-MAD, with every mass set to 25 u, and four hydrogens on each face, which extra anions balance (two H₂O in an oxide). Restraints kept it within 21 Å, the anions apart, and each hydrogen on an anion near its face. That potential, with D3's dispersion, laid the sheet on the film and set the stack's height. Then r²SCAN+rVV10 relaxed its atoms for up to about eight steps at Γ, and r²SCAN at one other k-point lined up the sheet and the film's middle by the potentials at their atoms. The insulator's edges are medians over 6 cells of the glass alone, which PET-MAD quenched and r²SCAN relaxed. They are from PBE0 with 1/ε∞ of exact exchange, in one snapshot of PET-MAD's zero-point and 300 K vibrations. The sheet is cut from the 2H crystal, as r²SCAN+rVV10 relaxes that. Its edges are the free sheet's in HSE06, each moved as spin–orbit coupling moves r²SCAN's. The code is our DFT code, but for the crystal, the spin–orbit shifts and the glass's ε∞, which are VASP's.", "check_against_measurements": {"summary": "This method failed its check, against 20 barriers for holes by photoemission on MoS₂ and WS₂ of one or more layers. A change of insulator was 1.31 eV off (root mean square), where 0.5 was allowed and predicting no change gives 1.28. The values were 1.0 eV off, and the worst, one each of TiO₂ and ZnO, 2.5 eV. Three changes of channel on silica were 0.95 eV off, against 0.57. Six conduction edges by internal photoemission were from 0.4 eV too low to 1.4 eV too high. These figures are from before hydrogen was tethered to the anions in the melt. The channel's gap, which the barrier for electrons subtracts, is unchecked, as are the density, the permittivity and the bonds.", "properties": {}}, "caveats": ["The barriers rest on the dipoles of the film's faces, which the potential and the assumed amount of hydrogen set, and the standard errors leave that out. The potential feels no long-range field, and nothing keeps a film unpolarised. So a stack's barriers are for the film's middle, between faces whose own can differ by 2 eV. An insulator that is grown on a sheet may meet it quite differently, and its screening of the sheet's gap isn't included.", "A stack has a gap if r²SCAN gives it over 0.3 eV at its one k-point. The others are averaged in, and the mean is unsound if they are the majority.", "By our own rule, a cell is partly crystallised if its cations' strongest Bragg peak is over half a perfect crystal's. Glassy ones have 0.15 to 0.4 of it, and some lie between.", "The hybrid's gaps of these glasses can miss those of real films by about 2 eV either way. Silica's is 9.9 eV against a measured 8.9 (Afanas'ev and Stesmans, 2000).", "The quick quench leaves defects in some films, such as molecules of water, or silicon with under four anions."], "against_photoemission": "This very pair wasn't compared. In the check's ZrO₂ on monolayer MoS₂, the barrier for holes is 1.51 eV below one group's measured value. In the check's ZrO₂ on multilayer MoS₂, the barrier for holes is 0.23 eV above one group's measured value. Those two groups' measurements conflict by about 1.7 eV, once the calculated change with thickness is allowed for. This design may miss by another amount.", "this_stack": {"electron_barrier_ev": 1.3, "hole_barrier_ev": 2.145, "r2scan_gap_at_one_k_point_ev": 2.117}, "mean_of_all_stacks": {"electron_barrier_ev": 1.73, "hole_barrier_ev": 1.715, "percent_with_a_gap": 100.0}, "partly_crystallised": false, "strongest_bragg_peak_of_the_cations": 0.285, "closest_pair_across_without_hydrogen": {"atoms": "S–O", "angstrom": 2.9}, "hydrogens_on_no_anion": 0, "oxygens_with_two_or_more_hydrogens": 0, "quench_ps": 14.1, "structure_from_learned_potential": {"lattice_angstrom": [[11.0, 0.0, 0.0], [-5.5, 9.526, 0.0], [0.0, 0.0, 23.257]], "sites_fractional": [["Mo", 0.1611, 0.6614, 0.0656], ["S", 0.8288, 0.3285, 0.9971], ["S", 0.8286, 0.3272, 0.1301], ["Mo", 0.3278, 0.9942, 0.0657], ["S", 0.9952, 0.6624, 0.9987], ["S", 0.9932, 0.6597, 0.1327], ["Mo", 0.1603, 0.1617, 0.0661], ["S", 0.8284, 0.8283, 0.9994], ["S", 0.8269, 0.8286, 0.1326], ["Mo", 0.3268, 0.4951, 0.0659], ["S", 0.9954, 0.161, 0.9981], ["S", 0.9932, 0.1618, 0.1322], ["Mo", 0.4916, 0.8263, 0.0648], ["S", 0.1621, 0.496, 0.9984], ["S", 0.1596, 0.4942, 0.1324], ["Mo", 0.4935, 0.3277, 0.065], ["S", 0.1616, 0.9959, 0.9999], ["S", 0.1615, 0.9953, 0.1329], ["Mo", 0.6595, 0.6623, 0.0651], ["S", 0.3265, 0.3283, 0.9989], ["S", 0.3281, 0.3286, 0.1326], ["Mo", 0.8285, 0.9949, 0.0649], ["S", 0.4915, 0.6604, 0.9987], ["S", 0.4936, 0.6623, 0.1327], ["Mo", 0.6609, 0.161, 0.0636], ["S", 0.3262, 0.8279, 0.9984], ["S", 0.3272, 0.8282, 0.1325], ["Mo", 0.8279, 0.4946, 0.0646], ["S", 0.4927, 0.1607, 0.9979], ["S", 0.496, 0.1621, 0.1318], ["Mo", 0.9944, 0.828, 0.0663], ["S", 0.6603, 0.4953, 0.9979], ["S", 0.6604, 0.4962, 0.1309], ["Mo", 0.9953, 0.3276, 0.0644], ["S", 0.6602, 0.9927, 0.9975], ["S", 0.6595, 0.9935, 0.1295], ["O", 0.3661, 0.3562, 0.4079], ["O", 0.6845, 0.8524, 0.2645], ["O", 0.5849, 0.4111, 0.6759], ["O", 0.3068, 0.2095, 0.3073], ["O", 0.3391, 0.8813, 0.3885], ["Zr", 0.1151, 0.1525, 0.3496], ["Zr", 0.2018, 0.9011, 0.4562], ["Ga", 0.5114, 0.9156, 0.4179], ["O", 0.8434, 0.3561, 0.4812], ["Zr", 0.9344, 0.463, 0.7866], ["O", 0.4895, 0.5109, 0.2894], ["Zr", 0.5783, 0.7309, 0.8198], ["O", 0.5243, 0.1013, 0.2953], ["O", 0.9143, 0.6166, 0.5115], ["O", 0.5784, 0.5562, 0.7737], ["Zr", 0.0159, 0.8128, 0.8065], ["O", 0.4686, 0.635, 0.3936], ["O", 0.8291, 0.6304, 0.6268], ["Zr", 0.3786, 0.4077, 0.7509], ["O", 0.6402, 0.9372, 0.5967], ["O", 0.4782, 0.0368, 0.8335], ["O", 0.4977, 0.8206, 0.487], ["O", 0.3637, 0.539, 0.4909], ["Zr", 0.5398, 0.5103, 0.61], ["O", 0.6397, 0.681, 0.6682], ["O", 0.4966, 0.664, 0.5772], ["O", 0.6566, 0.7075, 0.8909], ["O", 0.3725, 0.8684, 0.5751], ["Zr", 0.5572, 0.0156, 0.5451], ["O", 0.0226, 0.8904, 0.4887], ["O", 0.0095, 0.2214, 0.2961], ["O", 0.6093, 0.0827, 0.4595], ["O", 0.1075, 0.5835, 0.7254], ["O", 0.0902, 0.2886, 0.61], ["Zr", 0.0172, 0.6469, 0.6567], ["Zr", 0.7469, 0.605, 0.7229], ["O", 0.7325, 0.4052, 0.2342], ["O", 0.516, 0.1277, 0.6061], ["O", 0.4105, 0.3431, 0.5566], ["Zr", 0.1727, 0.4567, 0.6701], ["Zr", 0.3439, 0.039, 0.7646], ["Ga", 0.6491, 0.1013, 0.7952], ["O", 0.8745, 0.4526, 0.3842], ["Zr", 0.6643, 0.2741, 0.6646], ["O", 0.3674, 0.5262, 0.8281], ["O", 0.8242, 0.2273, 0.6464], ["O", 0.1627, 0.5548, 0.3921], ["O", 0.9463, 0.9549, 0.6031], ["O", 0.9548, 0.9728, 0.3136], ["Zr", 0.8185, 0.5097, 0.3049], ["O", 0.2013, 0.7341, 0.489], ["O", 0.7464, 0.1339, 0.2474], ["O", 0.9712, 0.7659, 0.7136], ["O", 0.2133, 0.8272, 0.8006], ["O", 0.8676, 0.5993, 0.803], ["O", 0.6674, 0.585, 0.5349], ["O", 0.7496, 0.3608, 0.5825], ["Zr", 0.5935, 0.6911, 0.4771], ["O", 0.1203, 0.3158, 0.3958], ["Ga", 0.3138, 0.9954, 0.6053], ["Zr", 0.9237, 0.8253, 0.3776], ["O", 0.8011, 0.7979, 0.7794], ["O", 0.027, 0.4906, 0.6206], ["O", 0.0212, 0.5293, 0.2919], ["O", 0.3338, 0.0498, 0.5133], ["Zr", 0.0825, 0.9699, 0.6768], ["Zr", 0.0187, 0.5573, 0.4552], ["O", 0.831, 0.4655, 0.7067], ["O", 0.7975, 0.2005, 0.3604], ["Zr", 0.3077, 0.6591, 0.5408], ["O", 0.7403, 0.7201, 0.4168], ["Zr", 0.886, 0.7658, 0.5579], ["Zr", 0.7968, 0.0315, 0.3084], ["Zr", 0.6784, 0.2661, 0.411], ["O", 0.8488, 0.6955, 0.3099], ["Zr", 0.5177, 0.7684, 0.6576], ["Ga", 0.2902, 0.4844, 0.4181], ["O", 0.7748, 0.8519, 0.5161], ["O", 0.3502, 0.7045, 0.2896], ["O", 0.6206, 0.9067, 0.362], ["O", 0.1322, 0.0011, 0.7647], ["Zr", 0.3851, 0.2437, 0.4758], ["Zr", 0.3468, 0.0471, 0.3295], ["O", 0.0928, 0.8241, 0.6056], ["O", 0.3579, 0.4417, 0.6616], ["O", 0.2776, 0.9531, 0.6861], ["O", 0.1634, 0.0105, 0.3899], ["Zr", 0.2677, 0.6668, 0.7994], ["O", 0.2023, 0.8747, 0.2897], ["Zr", 0.5268, 0.7197, 0.3123], ["O", 0.7016, 0.9678, 0.8101], ["O", 0.8027, 0.2692, 0.8043], ["Zr", 0.9546, 0.0417, 0.4936], ["O", 0.1052, 0.481, 0.516], ["Zr", 0.9262, 0.3375, 0.5617], ["O", 0.1838, 0.3854, 0.7465], ["Zr", 0.191, 0.7101, 0.3262], ["O", 0.4455, 0.1602, 0.4053], ["O", 0.1665, 0.1849, 0.5045], ["O", 0.3748, 0.2347, 0.7702], ["O", 0.4269, 0.6973, 0.7376], ["O", 0.4351, 0.7825, 0.8489], ["O", 0.8621, 0.1325, 0.5416], ["O", 0.6331, 0.3855, 0.3498], ["O", 0.599, 0.3513, 0.4731], ["Ga", 0.7391, 0.4583, 0.522], ["Zr", 0.9956, 0.3636, 0.3452], ["Ga", 0.8175, 0.9629, 0.7547], ["O", 0.0948, 0.5354, 0.8406], ["O", 0.9631, 0.0626, 0.7047], ["O", 0.2939, 0.6459, 0.6309], ["Ga", 0.4611, 0.3664, 0.3412], ["O", 0.2352, 0.1149, 0.6237], ["Zr", 0.8381, 0.0549, 0.6327], ["O", 0.9967, 0.8651, 0.8837], ["O", 0.931, 0.0346, 0.4111], ["O", 0.5616, 0.1293, 0.7295], ["O", 0.0493, 0.7314, 0.3978], ["Ga", 0.2213, 0.2469, 0.5807], ["O", 0.6912, 0.9409, 0.6963], ["H", 0.4827, 0.4807, 0.25], ["H", 0.6075, 0.1133, 0.2734], ["H", 0.7149, 0.3103, 0.2298], ["H", 0.7211, 0.0854, 0.2109], ["H", 0.4541, 0.9423, 0.8489], ["H", 0.3331, 0.487, 0.8656], ["H", 0.0294, 0.9231, 0.9174], ["H", 0.7492, 0.7186, 0.8931]]}, "structure_after_r2scan": {"lattice_angstrom": [[11.0, 0.0, 0.0], [-5.5, 9.526, 0.0], [0.0, 0.0, 23.257]], "sites_fractional": [["Mo", 0.1582, 0.6778, 0.0662], ["S", 0.826, 0.3457, 0.9978], ["S", 0.8266, 0.344, 0.1316], ["Mo", 0.326, 0.0113, 0.0661], ["S", 0.9919, 0.6782, 0.9992], ["S", 0.991, 0.6766, 0.1338], ["Mo", 0.1587, 0.1782, 0.0666], ["S", 0.8266, 0.8452, 0.9995], ["S", 0.8249, 0.8449, 0.1334], ["Mo", 0.3252, 0.5115, 0.0661], ["S", 0.9932, 0.1777, 0.9984], ["S", 0.9915, 0.1782, 0.1332], ["Mo", 0.4901, 0.8431, 0.0652], ["S", 0.1596, 0.5123, 0.9985], ["S", 0.158, 0.5105, 0.1332], ["Mo", 0.4922, 0.345, 0.0659], ["S", 0.1589, 0.0119, 1.0], ["S", 0.1594, 0.0115, 0.1338], ["Mo", 0.6582, 0.6787, 0.0654], ["S", 0.325, 0.3446, 0.999], ["S", 0.326, 0.3452, 0.1335], ["Mo", 0.8262, 0.0115, 0.0655], ["S", 0.4905, 0.6769, 0.9984], ["S", 0.4917, 0.6782, 0.1332], ["Mo", 0.6589, 0.1784, 0.0647], ["S", 0.3238, 0.8441, 0.9984], ["S", 0.3253, 0.8442, 0.1332], ["Mo", 0.8251, 0.5113, 0.0659], ["S", 0.4914, 0.1781, 0.9984], ["S", 0.4935, 0.1785, 0.133], ["Mo", 0.992, 0.8443, 0.0668], ["S", 0.6585, 0.5116, 0.9985], ["S", 0.6583, 0.5135, 0.1324], ["Mo", 0.9926, 0.3445, 0.0651], ["S", 0.6584, 0.0102, 0.9979], ["S", 0.6571, 0.0099, 0.1307], ["O", 0.3564, 0.3434, 0.4058], ["O", 0.6897, 0.8481, 0.2669], ["O", 0.5877, 0.4079, 0.6742], ["O", 0.3102, 0.2037, 0.3066], ["O", 0.3388, 0.8752, 0.3885], ["Zr", 0.1209, 0.1515, 0.3507], ["Zr", 0.203, 0.8962, 0.4559], ["Ga", 0.5103, 0.9088, 0.4182], ["O", 0.842, 0.3514, 0.4804], ["Zr", 0.9359, 0.4574, 0.7856], ["O", 0.4934, 0.5071, 0.2884], ["Zr", 0.5798, 0.7254, 0.8209], ["O", 0.5413, 0.1096, 0.3067], ["O", 0.9139, 0.612, 0.5095], ["O", 0.58, 0.5536, 0.772], ["Zr", 0.0153, 0.809, 0.8059], ["O", 0.4675, 0.6239, 0.3933], ["O", 0.8351, 0.6273, 0.6256], ["Zr", 0.3789, 0.4033, 0.7511], ["O", 0.6396, 0.9288, 0.597], ["O", 0.4797, 0.0338, 0.8327], ["O", 0.4995, 0.8145, 0.4867], ["O", 0.3623, 0.5322, 0.4905], ["Zr", 0.5391, 0.5047, 0.6091], ["O", 0.6426, 0.6765, 0.667], ["O", 0.4945, 0.6569, 0.577], ["O", 0.6646, 0.7058, 0.8905], ["O", 0.3747, 0.8658, 0.5727], ["Zr", 0.5621, 0.0123, 0.5453], ["O", 0.0193, 0.8843, 0.4851], ["O", 0.0143, 0.2168, 0.297], ["O", 0.6066, 0.0767, 0.4592], ["O", 0.1086, 0.5785, 0.725], ["O", 0.0905, 0.2843, 0.6094], ["Zr", 0.023, 0.6449, 0.6556], ["Zr", 0.7492, 0.6008, 0.7216], ["O", 0.7136, 0.4014, 0.2359], ["O", 0.5168, 0.1228, 0.6053], ["O", 0.4073, 0.3388, 0.5563], ["Zr", 0.1726, 0.452, 0.6697], ["Zr", 0.3447, 0.0344, 0.7634], ["Ga", 0.6491, 0.0942, 0.7937], ["O", 0.8729, 0.4461, 0.3829], ["Zr", 0.6666, 0.2703, 0.6641], ["O", 0.3693, 0.5192, 0.8278], ["O", 0.8234, 0.2207, 0.6455], ["O", 0.1629, 0.5492, 0.3907], ["O", 0.9484, 0.9519, 0.6014], ["O", 0.9631, 0.9696, 0.3143], ["Zr", 0.8172, 0.5067, 0.3047], ["O", 0.2013, 0.7284, 0.4877], ["O", 0.7487, 0.1288, 0.2524], ["O", 0.9742, 0.7621, 0.7125], ["O", 0.2142, 0.824, 0.7998], ["O", 0.8707, 0.5954, 0.8018], ["O", 0.6677, 0.5786, 0.5344], ["O", 0.7504, 0.3564, 0.5817], ["Zr", 0.5929, 0.6842, 0.4766], ["O", 0.115, 0.3092, 0.3975], ["Ga", 0.3135, 0.9907, 0.6034], ["Zr", 0.9266, 0.8218, 0.3788], ["O", 0.8052, 0.7942, 0.7786], ["O", 0.0243, 0.4833, 0.6209], ["O", 0.0193, 0.5253, 0.2911], ["O", 0.327, 0.045, 0.5143], ["Zr", 0.0829, 0.9658, 0.6758], ["Zr", 0.0178, 0.5514, 0.4538], ["O", 0.8318, 0.4596, 0.7062], ["O", 0.8024, 0.1939, 0.3634], ["Zr", 0.3074, 0.6546, 0.5405], ["O", 0.74, 0.7168, 0.4164], ["Zr", 0.8876, 0.7609, 0.5568], ["Zr", 0.8021, 0.0241, 0.312], ["Zr", 0.6754, 0.2578, 0.409], ["O", 0.8496, 0.6917, 0.3111], ["Zr", 0.5182, 0.7611, 0.6579], ["Ga", 0.2875, 0.4772, 0.4182], ["O", 0.7741, 0.8454, 0.5158], ["O", 0.3519, 0.6994, 0.2911], ["O", 0.6216, 0.8984, 0.3639], ["O", 0.1322, 0.9967, 0.7639], ["Zr", 0.3833, 0.2388, 0.4755], ["Zr", 0.3492, 0.0427, 0.33], ["O", 0.0963, 0.8217, 0.6033], ["O", 0.3619, 0.4447, 0.6624], ["O", 0.2774, 0.9479, 0.6849], ["O", 0.1651, 0.0043, 0.3892], ["Zr", 0.2695, 0.6659, 0.7996], ["O", 0.2094, 0.873, 0.2886], ["Zr", 0.5292, 0.7138, 0.3129], ["O", 0.7002, 0.9598, 0.8098], ["O", 0.807, 0.2605, 0.8002], ["Zr", 0.9506, 0.0354, 0.4925], ["O", 0.1039, 0.4769, 0.5158], ["Zr", 0.9255, 0.3324, 0.5609], ["O", 0.1831, 0.3792, 0.7455], ["Zr", 0.1909, 0.7048, 0.325], ["O", 0.44, 0.1522, 0.4071], ["O", 0.1625, 0.1778, 0.5036], ["O", 0.3765, 0.2301, 0.7681], ["O", 0.4283, 0.6945, 0.7383], ["O", 0.4351, 0.7749, 0.85], ["O", 0.8571, 0.1257, 0.5409], ["O", 0.6332, 0.3858, 0.3525], ["O", 0.5969, 0.3443, 0.4725], ["Ga", 0.7393, 0.4522, 0.5205], ["Zr", 0.9952, 0.3578, 0.3442], ["Ga", 0.8188, 0.9585, 0.7547], ["O", 0.0971, 0.5298, 0.8393], ["O", 0.9627, 0.0563, 0.7037], ["O", 0.2919, 0.6437, 0.6305], ["Ga", 0.4613, 0.363, 0.3404], ["O", 0.2357, 0.1117, 0.6237], ["Zr", 0.8374, 0.0486, 0.6324], ["O", 0.995, 0.8608, 0.8836], ["O", 0.9283, 0.0286, 0.4096], ["O", 0.561, 0.1238, 0.7284], ["O", 0.0512, 0.726, 0.397], ["Ga", 0.2181, 0.2394, 0.5793], ["O", 0.6916, 0.9352, 0.6965], ["H", 0.5061, 0.483, 0.2496], ["H", 0.6197, 0.115, 0.2824], ["H", 0.6926, 0.3058, 0.2301], ["H", 0.7176, 0.0799, 0.216], ["H", 0.4544, 0.9419, 0.8505], ["H", 0.3269, 0.4776, 0.8641], ["H", 0.0303, 0.9302, 0.9136], ["H", 0.7604, 0.7261, 0.8948]]}, "definitions": "The barrier for holes is the channel's valence edge less the insulator's, and that for electrons is the insulator's conduction edge less the channel's. By our own rule, the glass's valence edge passes over one filled level for every 20 anions, which in oxides usually puts it 0.2 to 0.7 eV under the highest, and with nitrogen can put it further. Its conduction edge passes over up to as many empty levels that are spread over fewer than ten atoms.", "run_times": ["r²SCAN and HSE06 on the channel in our DFT code, 2 runs (3 to 12 atoms): 8 to 30 s each on 16 vCPUs (AMD EPYC, Intel Xeon).", "melt, quench and vibrations of the glass with PET-MAD, 6 runs (116 atoms): 1,118 to 2,377 s each on 4 vCPUs (AMD EPYC, Intel Xeon).", "r²SCAN relaxation of the glass in our DFT code, 6 runs (116 atoms): 289 to 874 s each on 16 vCPUs (AMD EPYC, Intel Xeon).", "levels of the glass in our DFT code, once with HSE06 and twice with dielectric-dependent PBE0, 6 runs (116 atoms): 383 to 644 s each on 16 vCPUs (AMD EPYC, Intel Xeon).", "melt and quench of the film with PET-MAD, 16 runs (128 atoms): 2,256 to 2,701 s each on 4 vCPUs (AMD EPYC).", "relaxation of the sheet on the film with PET-MAD and D3, 16 runs (164 atoms): 298 to 764 s each on 4 vCPUs (AMD EPYC).", "r²SCAN+rVV10 relaxation of the stack in our DFT code, 16 runs (164 atoms): 52 to 127 s each on 16 vCPUs (AMD EPYC)."]}